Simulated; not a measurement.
{"formula": "Na2Cr2VTe6", "space_group": "C2/m", "property": "relaxed structure and formation energy", "method": {"name": "r²SCAN+rVV10", "program": "dft"}, "notes": ["A learned potential took the relaxation's first steps, and DFT finished it. No distortion of lower symmetry was looked for, except any that an order of spins or orbitals brings, so the crystal may be unstable against one.", "The values with spin–orbit coupling rest on a further run, with no atom moved and the spins started along c. All the others leave it out.", "The hull is built from a list of measured and predicted phases of these elements, in the same method. Most of those were relaxed by a learned potential and then loosely by DFT, which in a few left the potential's cell as it was.", "In our tests the cohesive energies of 22 transition metals missed by 0.4 eV per atom on average, and a compound carries its elements' errors in proportion.", "The states at the Fermi level are averaged over about 0.1 eV.", "A label such as Te1 counts that element's sites, in the structure's order.", "The formation energy is relative to bcc Na, antiferromagnetic bcc Cr, bcc V and trigonal Te.", "Our list of phases has no other structure of this formula, so none was compared.", "r²SCAN+rVV10 can give a metal moments that are too large, or that the real one lacks, and can choose the wrong order."], "caution": "Some of these results are doubtful; see the notes after them.", "structure": {"cell": {"a": 6.836, "b": 11.605, "c": 7.903, "beta": 106.56}, "sites": [["Na", "4g", 0, 0.1649, 0], ["Cr", "4h", 0, 0.3304, 0.5], ["V", "2c", 0, 0, 0.5], ["Te", "4i", 0.2704, 0, 0.295], ["Te", "8j", 0.2403, 0.1655, 0.7076]], "relaxed_in": "r²SCAN+rVV10", "before_relaxation": {"source": "a calculated one from the Alexandria database", "space_group": "C2/m", "cell": {"a": 6.82, "b": 11.775, "c": 8.064, "beta": 106.31}, "sites": [["Na", "4g", 0, 0.1661, 0], ["Cr", "4h", 0, 0.3322, 0.5], ["V", "2c", 0, 0, 0.5], ["Te", "4i", 0.2693, 0, 0.3002], ["Te", "8j", 0.2352, 0.1669, 0.7007]]}}, "values": {"formation_energy_eV_per_atom": -0.644, "energy_above_hull_meV_per_atom": 53, "cohesive_energy_eV_per_atom": 3.35, "band_gap_eV": 0.0, "states_at_fermi_level_per_eV_per_atom": 0.27, "unenhanced_sommerfeld_coefficient_mJ_per_K2_per_mol_of_atoms": 0.63, "density_g_per_cm3": 5.34, "volume_Å3_per_atom": 27.32, "magnetic_order": "ferromagnetic", "kind_of_order_is_decided_in_this_method": false, "net_moment_μB_per_formula_unit": 7.47, "formation_energy_with_spin_orbit_eV_per_atom": -0.642, "band_gap_with_spin_orbit_eV": 0.0, "states_at_fermi_level_with_spin_orbit_per_eV_per_atom": 0.27, "dimensions_of_bonding": 3, "is_polar": false, "nearest_neighbours_Å": {"Cr–Te": 2.74, "V–Te": 2.75, "Na–Te": 3.17}, "neighbours": {"Na": "6 Te (4 at 3.17 and 2 at 3.19 Å) [NaTe₆ octahedron, angles 76 to 106°]", "Cr": "6 Te at 2.74 Å [CrTe₆ octahedron]", "V": "6 Te (4 at 2.75 and 2 at 2.78 Å) [VTe₆ octahedron]", "Te1": "2 Cr at 2.74 Å, 1 V at 2.78 Å and 2 Na at 3.17 Å", "Te2": "2 Cr at 2.74 Å, 1 V at 2.75 Å and 2 Na at 3.17 and 3.19 Å"}, "shortest_distances_of_other_pairs_Å": {"Na–Na": 3.83, "Cr–V": 3.83, "Cr–Cr": 3.89}, "lowest_mixture_of_other_formulas": [{"formula": "NaCrTe2", "space_group": "P-3m1", "share_of_atoms": 0.727, "formation_energy_eV_per_atom": -0.754, "structure_is_from": "OQMD"}, {"formula": "VTe2", "space_group": "Pa-3", "share_of_atoms": 0.273, "formation_energy_eV_per_atom": -0.547, "structure_is_by_analogy": true}], "energy_above_that_mixture_meV_per_atom": 53}, "notes_on_the_results": {"notes": ["Through its 6 Te, Na shares edges with 3 Na, 4 Cr and 2 V, and corners with 4 Cr and 2 V. Through its 6 Te, Cr shares edges with 4 Na, 3 Cr and 3 V, and corners with 4 Na. Through its 6 Te, V shares edges with 4 Na and 6 Cr, and corners with 4 Na.", "The magnetic order is undecided, since the lowest states are too close to rank with confidence."], "on_the_method": {"known_error": "On compounds with a large volume per atom in our tests, it missed measured formation enthalpies by 0.06 eV per atom and volumes by 1.7% on average. Its competing phases and elements may have used any of our builds. Put on one zero, their energies agreed within 0.13 meV per atom in nine of ten, but about one magnetic run in fifty ended in another state."}}, "run_times": {"relaxation_and_ground_state": ["The learned potential PET-OMat, first guess at the structure, which DFT may not use (11 atoms): 8 s on 4 vCPUs (Intel Xeon).", "r²SCAN+rVV10 single point (11 atoms, 32 k-points, spin-polarised): 50 s on 4 vCPUs (Intel Xeon).", "r²SCAN+rVV10 single point, 18 runs (spin-polarised): from 20 s (11 atoms, 160 k-points, light settings) to 1.9 min (22 atoms, 180 k-points) on 16 vCPUs (Intel Xeon), summing to 15 min.", "r²SCAN+rVV10 relaxation (11 atoms, 180 k-points, spin-polarised, 6 steps): 70 s on 16 vCPUs (Intel Xeon).", "r²SCAN+rVV10 single point with band energies (11 atoms, 360 k-points, bands at 226 k-points, spin-polarised): 1.9 min on 16 vCPUs (Intel Xeon).", "r²SCAN+rVV10 single point with density of states (11 atoms, 63 k-points, 504-point k-mesh for the density of states, spin-polarised): 50 s on 16 vCPUs (Intel Xeon).", "r²SCAN+rVV10+SOC single point with density of states (11 atoms, 63 k-points, 504-point k-mesh for the density of states): 2.6 min on 16 vCPUs (Intel Xeon).", "Together these used 5.9 vCPU-hours."]}}